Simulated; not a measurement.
{"formula": "In2O3", "space_group": "Ia-3", "property": "point defect", "of": {"defect": "Br on O's site"}, "method": {"name": "r²SCAN supercell at one k-point, searched from several starting structures in PBEsol, corrected for its size, and set against HSE06's band edges, with the energies of the states that are stable or nearly so from a larger supercell of 160 atoms", "program": "VASP 6.6.1, with our DFT code for the band edges and the permittivity, and pydefect 0.10.1 for the correction", "known_error": "This sort of defect wasn't checked systematically, but donors' levels deeper than 0.1 eV were 0.4 eV from measured ones on average, and anion vacancies' 0.6 eV; formation energies were 0.5 eV off for Schottky and Frenkel pairs, nearly all in halides, and a like calculation of neutral oxygen vacancies was 0.8 eV off; those tests had no larger supercell."}, "notes": ["The remaining notes are on the crystal's structure and ground state.", "The gap of an oxide of Zn, Cd, In or tetravalent Sn in r²SCAN is often half the real one."], "caution": "Some of these results are doubtful; see the notes after them.", "values": {"host_band_gap_eV": 2.6, "stable_charges": [1, 0], "further_charges_may_be_stable": true, "transition_levels": [{"charges": "+1/0", "above_valence_band_eV": 2.57, "below_conduction_band_eV": 0.03, "kind": "shallow donor"}], "formation_energy_with_fermi_level_at_valence_band_top_eV": {"+1": 0.12, "0": 2.69}, "formation_energy_with_fermi_level_in_mid_gap_eV": 1.42, "growth_for_these_energies": {"favours_the_defect": "most", "chemical_potentials_from_elements_at_0_K_eV": {"Br": -1.29, "O": -2.9}, "in_equilibrium_with": ["solid In₂Br₃ from the Materials Project"]}}, "structure": {"cell": {"a": 10.158}, "sites": [["In", "8a", 0, 0, 0], ["In", "24d", 0.2839, 0, 0.25], ["O", "48e", 0.0954, 0.1402, 0.6321]], "relaxed_in": "r²SCAN", "starting_structure": "a measured one from the Crystallography Open Database"}, "ground_state": {"method": "r²SCAN", "program": "our DFT code", "energy_above_hull_meV_per_atom": 0, "magnetic_order": "none"}, "notes_on_the_results": {"notes": ["Charges from +1 to −1 were calculated, in a supercell of 80 atoms whose images lie 10.2 Å apart. There, at one mean-value k-point, away from Γ, VASP relaxed 14 defect structures with PBEsol, and then, with r²SCAN, the best at each charge that the defect held. A relaxation stops, often at its first step in the second functional, once it is predicted to gain under 4 meV more in the first or 8 meV in the second, and that gain is counted. One that runs out of steps may have up to 50 meV left. The size correction (after Kumagai and Oba) uses a static permittivity of 10.5.", "Aligned by the mean electrostatic potential, HSE06's valence-band top lies 0.72 eV below r²SCAN's, and its conduction-band bottom 0.21 eV above r²SCAN's, whose gap is 1.66 eV with the supercell's settings. Unless it is said below, a deep level stays put while those edges move, so its depth changes by that edge's shift.", "With r²SCAN, VASP also relaxed the states that are stable or nearly so in a larger supercell, of 160 atoms whose images lie 14.4 Å apart, and corrected them likewise. That changed their energies by −0.03 eV at +1. The results include those changes, while the structures and any other state's energy are the first cell's. Counting from the valence-band top, the first cell alone gave (+1/0) shallow, about 0.026 eV from the conduction-band bottom by a hydrogen-like model.", "The level (+1/0) is shallow: no deeper state of its electron was found by a search that began in PBEsol, and a hydrogen-like model with a calculated band mass of 0.21 free-electron masses binds it by roughly 0.026 eV.", "At a charge of +1, it has 4 In at 2.46 to 2.70 Å and 3 O at 2.72 to 2.99 Å, where O had 4 In at 2.14 to 2.23 Å and 2 O at 2.82 Å, and lies 0.4 Å off the site.", "At a charge of −1 the extra electrons spread widely from each of the search's usual starting structures that settled in PBEsol, whose conduction band lies too low. So four distorted starting structures were relaxed again at a k-point where that band lies 1.64 eV higher. None gave a settled structure with those electrons localised in the gap. A DX centre isn't ruled out.", "Br₂ and O₂ are taken as no richer than at 1000 K and 1 bar, and all else is at 0 K. The supercell's shape and volume were held, and the strain around this Br reaches its images, so the formation energies may be too high or too low.", "Only the nearest neighbours are listed, so longer bonds may be left out. HSE06 often makes so wide a gap too narrow, by a few tenths of an eV or, in the widest, by over 2 eV, so levels may lie further from one edge or both than is given, and one just inside the true gap may be missed. The edges' error also passes into the formation energies of charged states, and of those with a shallow or localised carrier.", "The functionals r²SCAN, HSE06 and DD-RSH-CAM agree that this defect can turn positive (a donor level), and that it is stable at a charge of +1 and 0. A level counts here however deep it is, and needn't dope the crystal. Further charges may be stable in each. The one level that can be compared is (+1/0): r²SCAN, HSE06 and DD-RSH-CAM make it shallow by the same hydrogen-like model, and differ by under 1% of the gap. These results aren't independent: each hybrid starts from r²SCAN's structures and spins and tries no other charge, and r²SCAN takes HSE06's band edges."]}, "run_times": {"this_property": ["Our DFT code, r²SCAN single point (40 atoms, 3×3×3 k-mesh): 7 s on 4 vCPUs (AMD EPYC).", "Our DFT code, HSE06 single point with band energies (40 atoms, 3×3×3 k-mesh, bands at 4 k-points): 1.7 min on 32 vCPUs (AMD EPYC).", "Our DFT code, r²SCAN single point with band energies (40 atoms, 32 k-points, bands at 4 k-points): 18 s on 4 vCPUs (AMD EPYC).", "Our DFT code, r²SCAN DFPT Γ-point phonons, permittivity and Born charges with their ground state (40 atoms, 3×3×3 k-mesh, further k-points of its own for the field's response): 2.6 min on 16 vCPUs (AMD EPYC).", "pydefect, finite-size charge corrections, 14 runs: 2 s each on 4 vCPUs, summing to 28 s.", "Its runs, timed or not, include those on the perfect crystal, and any on an element, but not those behind its hull of competing phases."]}}